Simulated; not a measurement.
{"formula": "TlSnVF6", "space_group": "P1", "property": "Mössbauer parameters", "of": {"nucleus": "119Sn"}, "method": {"name": "r²SCAN", "program": "dft", "known_error": "In our tests its isomer shifts missed 27 measured ones by 0.12 mm/s on average, and its splittings were typically a quarter off, and too large for tin(II)."}, "notes": ["The parameters are for atoms at rest. Velocities are for the γ ray of 23.87 keV. They are calculated without the U, on the structure and in the magnetic order that r²SCAN+U gave. The splitting has the sign of eQVzz, for the excited level's tabulated quadrupole moment Q of −132 mb (Stone, IAEA, INDC(NDS)-0833, 2021).", "The hyperfine field rests on the calculated magnetic order, leaves out its orbital and dipolar parts, and isn't given as a value. At Sb in Pd₂MnSb it was 15% too large (Phys. Rev. C 13, OSTI 7362589).", "The isomer shift is against CaSnO₃ or SnO₂, from the density at the nucleus by a straight line that is fitted to the measured shifts of 27 sites. How well it ranks similar crystals hasn't been tested.", "Spin–orbit coupling is left out, which can move the gradients at and beside Tl and Sn. In our tests it moved some heavy elements' by next to nothing, and Bi's in Bi₂Se₃ by over half.", "The gradients are those of the magnetic state, whose order, uneven filling of the orbitals or slight distortion can give a site a gradient or an asymmetry that the structure's symmetry forbids.", "The remaining notes are on the crystal's structure and ground state.", "In our tests on five chlorides and bromides, the gap in r²SCAN with a U was up to 1.5 eV too narrow. We have tested no fluoride, whose gap may be several eV too narrow.", "r²SCAN+U can choose the wrong magnetic order, or give one to a crystal that really has none."], "caution": "The crystal's structure or ground state is in some doubt; see the notes after the results.", "values": {"sites": {"Sn": {"isomer_shift_mm_per_s": 3.78, "quadrupole_splitting_mm_per_s": 1.32, "Vzz_1e21_V_per_m2": -15.6, "asymmetry": 0.38, "Vzz_axis": "at 57° to its shortest bond (to F)", "contact_hyperfine_field_T": null}}}, "structure": {"cell": {"a": 5.052, "b": 5.766, "c": 5.699, "alpha": 116.87, "beta": 89.54, "gamma": 90.41}, "sites": [["Tl", "1a", 0, 0, 0], ["Sn", "1a", 0.4955, 0.3336, 0.6454], ["V", "1a", 0.596, 0.669, 0.3522], ["F", "1a", 0.334, 0.8214, 0.2425], ["F", "1a", 0.4307, 0.7838, 0.6924], ["F", "1a", 0.4137, 0.3285, 0.2529], ["F", "1a", 0.7825, 0.0162, 0.4874], ["F", "1a", 0.7806, 0.5294, 0.0216], ["F", "1a", 0.8263, 0.5013, 0.5147]], "relaxed_in": "r²SCAN+U (U = 1 eV on V)", "starting_structure": "a calculated one from the Alexandria database"}, "ground_state": {"method": "r²SCAN+U", "program": "dft", "energy_above_hull_meV_per_atom": 42, "magnetic_order": "ferromagnetic", "kind_of_order_is_decided_in_this_method": false}, "notes_on_the_results": {"notes": ["At Sn the calculation gives a contact hyperfine field of −1.8 T, counted as positive along the crystal's net spin moment.", "By Löwdin's projections, Sn's valence shell holds 1.78 s and 1.05 p electrons, of which the p orbital along the axis of Vzz holds 0.46 electrons, and the two across it 0.30 each on average. These counts move charge from anions to cations, so they compare only between sites with like neighbours, and to about 0.03 electron. In our tests an imbalance of under 0.2 electron followed the gradient poorly. In a few test crystals an s electron was worth about +3.6 mm/s of shift, and a p electron −0.4.", "The remaining notes are on the crystal's structure and ground state.", "The crystal's relaxation moved far from the starting structure.", "The magnetic order is undecided, since the lowest states are too close to rank with confidence.", "The gap depends on the order: in r²SCAN+U and on the same k-points, another state, with opposed spins and no net moment, has a gap that is 0.06 eV wider.", "The electrons with a U may settle in several states, and this is the lowest that a search found in this cell."]}, "run_times": {"this_property": ["r²SCAN single point (9 atoms, 64 k-points, spin-polarised): 63 s on 4 vCPUs (Intel Xeon).", "r²SCAN single point, 2 runs (9 atoms, 280 k-points, spin-polarised): 58 to 73 s each on 16 vCPUs (Intel Xeon).", "r²SCAN single point with electric field gradients (9 atoms, 280 k-points, spin-polarised): 45 s on 16 vCPUs (Intel Xeon).", "Together these used 51 vCPU-minutes."]}}